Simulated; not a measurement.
{"title": "Diffusion of W through hexagonal MoC, by Mo vacancies", "series": ["Guests in hexagonal MoC, on the Mo site", "W in conducting carbides, on a metal's site"], "method": "Plane-wave PAW DFT in our DFT code, in a neutral periodic cell of the ideal crystal, of fixed size, at 0 K, with no zero-point energy or spin–orbit coupling. The learned potential PET-OMat-S 1.0 proposed starting structures, and gives none of the values. r²SCAN relaxed them with quicker settings: a 2×2×2 k-mesh, a smearing of 0.2 eV, coarser grids, larger cores for a host's late metals, and plane waves that fade out around 390 eV. r²SCAN's energies are single points at those structures, on a 6×6×6 mesh (interpolated from a coarser one) with that cutoff at 450 eV and a search for lower electronic and magnetic states, and are extrapolated from a smearing of 0.1 eV to none. PBEsol, RPBE and optB86b-vdW gave single points on the coarse mesh, with spin only where r²SCAN has moments and with those structures stretched to each one's own lattice, and take r²SCAN's correction for the mesh. HSE06 did likewise at r²SCAN's lattice, for r²SCAN's lowest form and highest saddle alone, though a hybrid on so coarse a mesh is unreliable in a conductor.", "search": "The potential found 26 forms and tried 111 paths between them. r²SCAN then made 19 relaxations, screened the saddles that could matter by single points, and made 5 climbing-image elastic bands, from bent starts. No saddle's vibrations were calculated. The search allows one vacancy, within 5.1 Å of the guest, and at most one host atom on a wrong site, so it leaves out clusters of vacancies. This is diffusion through the perfect lattice, while in a real film grain boundaries are often much faster.", "definitions": "The migration barrier is the highest saddle of the lowest path found on which the guest can travel without end, over the defect's lowest form. The pair has to travel as a whole, so the vacancy must also get round the guest, or leave it and come back. A binding energy is positive where the two attract. The activation energies are the highest saddle over the lone guest on its site, with and without the cost of making the vacancy, and hold at low temperature while few guests are paired. But where a vacancy costs less than the binding energy, most guests on these sites are paired in equilibrium, so the one with equilibrium vacancies counts from the pair, and equals the migration barrier. Clusters aren't allowed for. A guest that prefers another sort of site has to pay that difference too. A removed host atom goes to a reservoir at either of two limits. Each is where the host meets that pure element (body-centred cubic Mo; diamond) or, if that comes first, where the other element's vacancies cost nothing. Each method has its own limits, which are named as in r²SCAN. These are outer bounds, which ignore antisites, the host's other compounds and any that the guest would form. A relaxation volume is by how much the defect would swell the crystal at a fixed shape (which the bulk modulus also assumes), and directions are on the conventional cell's three axes.", "known_errors": "Against measurements, the main method's activation energies with equilibrium vacancies, taken at a pure element's chemical potential or midway between the two and not at these records' narrower limits, were 51% off on average (2.25 eV, and at worst 101% too high, for Mo in MoSi₂) for 10 cases in TiC, ZrC, NbC, NiAl, MoSi₂, TiSi₂, CoSi₂ and TiN, and 9 were too high. That misses our mark for the values. The other functionals erred alike. The cell's size and the search's limits explain a part. The rest, which wasn't tested, is probably that real samples are off stoichiometry, and diffuse by clusters of defects or along boundaries. So diffusion in a real film may be many decades faster. The barrier wasn't checked apart from the other terms. In tests, a final mesh 1.6 times as dense moved 9 barriers by 0.01 eV on average (0.4% of their size, and 0.03 eV at most), and 21 vacancies' formation energies by 0.03 eV on average (1.4% of their size, and 0.13 eV at most). Cells of twice the size moved 14 barriers by 0.09 eV on average (3.0% of their size, and 0.39 eV at most), and 12 vacancies' formation energies by 0.07 eV on average (2.3% of their size, and 0.29 eV at most). VASP in our DFT code's place moved 7 barriers by 0.01 eV on average (0.3% of their size, and 0.02 eV at most), and 4 vacancies' formation energies by 0.01 eV on average (0.3% of their size, and 0.02 eV at most). The search can miss a lower path or form. Of 53 routes that a test searched again, twice as hard and with other potentials, 4 ended with a saddle or a resting form over 0.1 eV lower, and 2 with one that much higher, by up to 23% of the barrier. Binding energies are less sure in proportion. The denser mesh moved 7 of them by 0.03 eV on average (9% of their size, and 0.06 eV at most), and the larger cells moved 10 by 0.04 eV (10%, and 0.14 eV at most).", "host": {"name": "hexagonal MoC", "structure": "WC type", "space_group": "P-6m2 (187)", "r²SCAN lattice constants, Å": [2.912, 2.912, 2.817], "r²SCAN bulk modulus, GPa": 365, "supercell": "128 sites, at least 11.27 Å from their images", "formation energy, eV per atom": {"r²SCAN": -0.21, "PBEsol": -0.23, "RPBE": -0.18, "optB86b-vdW": -0.23}, "r²SCAN mean Bader charges, e": {"Mo": 1.34, "C": -1.34}, "r²SCAN chemical potentials, in eV from the pure elements'": {"Mo-rich": {"Mo": 0.0, "C": -0.43}, "C-rich": {"Mo": -0.43, "C": 0.0}}}, "values": {"migration barrier, eV": {"r²SCAN": 3.4, "PBEsol": 3.52, "RPBE": 3.3, "optB86b-vdW": 3.43, "HSE06": 3.41}, "vacancy's formation energy, eV": {"against pure Mo": {"r²SCAN": 5.99, "PBEsol": 6.28, "RPBE": 5.59, "optB86b-vdW": 6.09}, "Mo-rich": {"r²SCAN": 5.99, "PBEsol": 6.28, "RPBE": 5.59, "optB86b-vdW": 6.09}, "C-rich": {"r²SCAN": 5.56, "PBEsol": 5.83, "RPBE": 5.22, "optB86b-vdW": 5.64}}, "activation energy with equilibrium vacancies, eV": {"Mo-rich": {"r²SCAN": 9.39, "PBEsol": 9.79, "RPBE": 8.88, "optB86b-vdW": 9.51}, "C-rich": {"r²SCAN": 8.96, "PBEsol": 9.34, "RPBE": 8.51, "optB86b-vdW": 9.06}}, "binding energy of the lowest pair, eV": {"r²SCAN": 0.0, "PBEsol": 0.01, "RPBE": 0.0, "optB86b-vdW": 0.01}, "activation energy at a fixed concentration of vacancies, eV": {"r²SCAN": 3.4, "PBEsol": 3.51, "RPBE": 3.3, "optB86b-vdW": 3.42}, "r²SCAN binding energy of a pair 5.04 Å apart, eV": -0.01, "the path's highest hop that moves the guest": {"in which": "the guest moves 2.87 Å", "its top over the lowest pair, eV": {"r²SCAN": 3.4, "PBEsol": 3.52, "RPBE": 3.3, "optB86b-vdW": 3.43, "HSE06": 3.41}}, "directions": "That barrier is for travel within the (0 0 1) plane or any equivalent. A vacancy that goes further than 5.1 Å from the guest wasn't tried, and might open more directions at that barrier.", "migration barrier in all three dimensions (an upper bound), eV": {"r²SCAN": 3.55, "PBEsol": 3.56, "RPBE": 3.31, "optB86b-vdW": 3.49}, "agreement": "r²SCAN, PBEsol, RPBE and optB86b-vdW put the migration barrier from 3.30 to 3.52 eV, a spread of 6% of r²SCAN's value."}, "rates": {"about": "Each is log₁₀ of a rate in s⁻¹, as ν exp(−E/kT) with that functional's energy. ν is 3.3 THz, the frequency in a sine-shaped well of the limiting hop's r²SCAN height, length and mass. That leaves out the entropy and the number of equivalent hops, which can add two or more decades, and an error of 0.1 eV is 0.75 decades at 400 °C.", "one pair's passages over the highest saddle": {"100 °C": {"r²SCAN": -33.4, "PBEsol": -35.0, "RPBE": -32.0, "optB86b-vdW": -33.8}, "400 °C": {"r²SCAN": -12.9, "PBEsol": -13.8, "RPBE": -12.2, "optB86b-vdW": -13.2}, "800 °C": {"r²SCAN": -3.4, "PBEsol": -4.0, "RPBE": -3.0, "optB86b-vdW": -3.6}}}, "the lowest form, in r²SCAN": {"form": "The guest is on a site of Mo, 0.03 Å from its centre. Empty site: Mo (2.9 Å from the guest).", "guest's nearest atoms' distances, Å": {"C": [2.16, 2.16, 2.19, 2.19, 2.2, 2.2]}, "guest's Bader charge, e": 1.6, "guest's Bader volume, Å³": 11.7, "guest's moment, μB": 0.0, "relaxation volume, Å³": -2.1, "atoms around the guest (x y z from it, Å)": "C 1.42 -0.73 1.46; C 1.42 -0.73 -1.46; C -0.04 1.68 1.40; C -0.04 1.68 -1.40; C -1.48 -0.83 1.40; C -1.48 -0.83 -1.40; Mo -0.03 0.01 -2.82; Mo -0.03 0.01 2.82; Mo 2.85 0.00 0.00; Mo 1.43 2.53 0.00; Mo -1.46 -2.54 0.00; Mo -1.49 2.53 0.00; Mo -2.95 0.01 0.00"}, "the highest saddle, in r²SCAN": {"on a hop in which": "the guest moves 2.87 Å", "guest's nearest atoms' distances, Å": {"C": [1.97, 1.97, 2.4, 2.4, 2.44, 2.44], "Mo": [2.45]}, "guest's Bader charge, e": 1.72, "guest's Bader volume, Å³": 12.7, "guest's moment, μB": 0.0, "relaxation volume, Å³": 0.4, "atoms around the guest (x y z from it, Å)": "C 1.10 0.68 1.49; C 1.10 0.68 -1.49; C -0.54 -1.87 1.40; C -0.55 -1.87 -1.40; C -1.93 0.53 1.40; C -1.93 0.53 -1.40; Mo -2.14 -1.19 0.00; Mo 2.48 1.48 0.00; Mo 1.00 -1.07 2.74; Mo 1.00 -1.07 -2.75; Mo -0.47 1.47 2.74; Mo -0.47 1.47 -2.74"}, "path": {"about": "Energies here are r²SCAN's with the quicker settings, over form A, which is the lowest with the final ones. These hops can be repeated without end, and each round advances the guest by 2.52 Å along [1 2 0] on average.", "forms": {"A": {"energy, eV": 0.0, "form": "The guest is on a site of Mo, 0.03 Å from its centre. Empty site: Mo (2.9 Å from the guest)."}, "B": {"energy, eV": 0.01, "form": "The guest is on a site of Mo, 0.0 Å from its centre. Empty site: Mo (5.0 Å from the guest)."}, "C": {"energy, eV": 0.01, "form": "The guest is on a site of Mo, 0.0 Å from its centre. Empty site: Mo (5.0 Å from the guest)."}}, "hops": [{"from": "A", "to": "B", "in which": "an atom of Mo moves 2.86 Å", "top, eV": 3.14}, {"from": "B", "to": "A", "in which": "an atom of Mo moves 2.86 Å", "top, eV": 3.14}, {"from": "A", "to": "C", "in which": "an atom of Mo moves 2.86 Å", "top, eV": 3.12}, {"from": "C", "to": "A", "in which": "an atom of Mo moves 2.86 Å", "top, eV": 3.12}, {"from": "A", "to": "A", "in which": "the guest moves 2.87 Å", "top, eV": 3.41}]}, "run_times": ["r²SCAN relaxation of the perfect supercell, in our DFT code (128 atoms): 54 s on 16 vCPUs (AMD EPYC).", "r²SCAN single points at the full cutoff, on the fine mesh with a search for lower electronic states, and on the coarse mesh, in our DFT code, 9 runs (127 to 128 atoms): 354 to 1,120 s each on 16 vCPUs (AMD EPYC, Intel Xeon).", "single points in PBEsol, RPBE, optB86b-vdW, in our DFT code, 4 runs (127 to 128 atoms): 96 to 888 s each on 8 vCPUs (AMD EPYC).", "relaxations of a reference crystal or molecule in each functional, in our DFT code, 8 runs (1 to 8 atoms): 5 to 15 s each on 8 vCPUs (AMD EPYC).", "a search for forms and paths with the learned potential PET-OMat-S 1.0, which only proposes structures (127 atoms): 1,087 s on 8 vCPUs (AMD EPYC).", "a stretch of the search for the lowest path, which is many r²SCAN relaxations and elastic bands, in our DFT code, 3 runs (127 atoms): 245 to 3,187 s each on 16 vCPUs (AMD EPYC, Intel Xeon).", "single points in HSE06, in our DFT code (127 atoms): 2,426 s on 32 vCPUs (AMD EPYC 9755).", "a search for single sites' forms with the learned potential PET-OMat-S 1.0, which only proposes structures, 2 runs (127 to 128 atoms): 42 to 419 s each on 4 vCPUs (AMD EPYC).", "r²SCAN relaxations of one site, in our DFT code, 2 runs (127 to 128 atoms): 153 to 503 s each on 8 vCPUs (AMD EPYC)."]}